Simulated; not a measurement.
{"formula": "BaSe", "space_group": "Fm-3m", "property": "point defect", "of": {"defect": "Se vacancy"}, "method": {"name": "DD-RSH-CAM supercell at one k-point, with the atoms held where r²SCAN+rVV10 left them after a search in PBEsol, and corrected for its size", "program": "VASP 6.6.1, with our DFT code for the band gap and the permittivities, and pydefect 0.10.1 for the correction", "known_error": "Seven anion vacancies' levels were 0.2 eV from measured ones on average."}, "notes": ["Charges from +2 to 0 were calculated, in a supercell of 54 atoms whose images lie 14.0 Å apart. There, at one mean-value k-point, away from Γ, VASP relaxed six defect structures with PBEsol, and then, with r²SCAN+rVV10, the best at each charge that the defect held. A relaxation stops, often at its first step in the second functional, once it is predicted to gain under 4 meV more in the first or 8 meV in the second, and that gain is counted. One that runs out of steps may have up to 50 meV left. The size correction (after Kumagai and Oba) uses a static permittivity of 11.9.", "The remaining notes are on the crystal's structure and ground state.", "The gap in r²SCAN+rVV10 is typically 20 to 30% too narrow, by our tests."], "caution": "Some of these results are doubtful; see the notes after them.", "values": {"host_band_gap_eV": 3.43, "stable_charges": [2, 1, 0], "further_charges_may_be_stable": true, "transition_levels": [{"charges": "+2/+1", "above_valence_band_eV": 2.01, "below_conduction_band_eV": 1.43}, {"charges": "+1/0", "above_valence_band_eV": 3.15, "below_conduction_band_eV": 0.29}]}, "structure": {"cell": {"a": 6.609}, "sites": [["Ba", "4a", 0, 0, 0], ["Se", "4b", 0.5, 0.5, 0.5]], "relaxed_in": "r²SCAN+rVV10", "starting_structure": "a measured one from the Crystallography Open Database"}, "ground_state": {"method": "r²SCAN+rVV10", "program": "our DFT code", "energy_above_hull_meV_per_atom": 0, "magnetic_order": "none"}, "notes_on_the_results": {"notes": ["VASP then ran DD-RSH-CAM on three of the defect's structures and on the perfect cell, with the atoms held. Those are the states that were stable in r²SCAN or might become so, and the hybrid hasn't tested any other charge. The valence-band top is the perfect cell's highest level, moved by r²SCAN's step from its k-point to the true top, and the gap of 3.4 eV is DD-RSH-CAM's by our DFT code. DD-RSH-CAM's share of exact exchange falls from 100% at short range to 21% at long range, which is the inverse of the crystal's electronic permittivity, and is half way between at 0.4 Å.", "As the Fermi level rises through the gap, the defect's charge goes from +2 to +1, then 0. (+2/+1) lies 2.01 eV above the valence-band top and 1.43 eV below the conduction-band bottom. (+1/0) lies 3.15 eV above the valence-band top and 0.29 eV below the conduction-band bottom. No negative state was found to be stable in the gap.", "Counting from the valence-band top, the study from r²SCAN+rVV10's energies, in HSE06's gap of 2.8 eV, has (+2/+1) at 1.44 eV; (+1/0) at 2.71 eV. That puts (+2/+1) 1.37 eV and (+1/0) 0.10 eV below HSE06's conduction-band bottom.", "At a charge of +2, its 6 nearest Ba (at first 3.30 Å away) move about 0.2 Å outwards. At a charge of +1, with one unpaired electron and 74% of the atoms' spin on six Ba, its 6 nearest Ba (at first 3.30 Å away) move about 0.05 Å outwards. At a charge of 0, its 6 nearest Ba (at first 3.30 Å away) move by under 0.05 Å on average.", "No run was made at a negative charge, since the search stops where PBEsol shows no level of the defect's own for more electrons, so such a state isn't ruled out."]}, "run_times": {"this_property": ["Our DFT code, r²SCAN DFPT permittivity and Born charges with their ground state (2 atoms, 6×6×6 k-mesh, further k-points of its own for the field's response): 9 s on 4 vCPUs (AMD EPYC).", "Our DFT code, RPA@r²SCAN dielectric matrix at one q-point with its ground state (2 atoms, 2×2×2 k-mesh, 648 empty bands, 150 eV screening cutoff): 5 s on 4 vCPUs (AMD EPYC).", "Our DFT code, DD-RSH-CAM single point (2 atoms, 5×5×5 k-mesh): 7 s on 16 vCPUs (AMD EPYC).", "Our DFT code, DD-RSH-CAM's screened stand-in single point with band energies (2 atoms, 5×5×5 k-mesh, bands at 2 k-points): 15 s on 16 vCPUs (AMD EPYC).", "Our DFT code, r²SCAN single point, 2 runs (2 atoms): 5 s (5×5×5 k-mesh) and 5 s (8×8×8 k-mesh) on 4 vCPUs (AMD EPYC).", "Our DFT code, r²SCAN single point with band energies, 4 runs (2 atoms): from 4 s (5×5×5 k-mesh, bands at 11 k-points) to 6 s (5×5×5 k-mesh, bands at 47 k-points) on 4 vCPUs (AMD EPYC), summing to 20 s.", "Our DFT code, HSE06 single point with band energies (2 atoms, 5×5×5 k-mesh, bands at 2 k-points): 10 s on 16 vCPUs (AMD EPYC).", "Our DFT code, r²SCAN DFPT Γ-point phonons, permittivity and Born charges with their ground state (2 atoms, 6×6×6 k-mesh, further k-points of its own for the field's response): 13 s on 4 vCPUs (AMD EPYC).", "pydefect, finite-size charge corrections, 8 runs: 2 s each on 4 vCPUs, summing to 16 s.", "Its runs, timed or not, include those on the perfect crystal, and the semilocal search for the defect's structures."]}}